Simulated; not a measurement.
{"formula": "PuGeF6", "space_group": "R-3m", "property": "orbital make-up of the electronic states", "method": {"name": "r²SCAN+U (U = 1 eV on Pu), with Löwdin's projections of the states", "program": "dft", "known_error": "We haven't tested it with a U on an f shell, and without a U another choice of orbitals often changes a share by 10 to 60% of itself, and typically moves a centre by 0.1 eV, or by 0.3 for an early metal's d and 0.7 for a metal's p."}, "notes": ["The DFT code projects the states on free atoms' orbitals, made orthogonal by Löwdin's method, and our own script averages over energy, so counts and shares are approximate.", "A shell's centre is the mean energy of the middle 80% of its filled states, over all its element's atoms, and its marks are the means around their 10% and 90% points. Its count includes its share of the bonds, so a formally empty shell has one too.", "What a shell has below the lowest energy that is counted, as in the 2s bands of N, O and F, is left out, so its count can be short.", "Energies are from the valence-band top, and states are counted down to −12 eV, or −17 for Ge 4s. A shell may have gaps between its marks, so its centre is a mean and needn't be a level. Weight in a distant band can pull a mark far out, and the centre too.", "The U lowers the filled states of the shell that it acts on and raises the empty ones, so these figures depend on its size.", "In reality the 5f states of Pu are much changed by spin–orbit coupling and by correlation, which are left out, so their figures are only a rough guide.", "The shares of the highest filled and the lowest empty state are means over any states that are degenerate with them. Those within 0.3 eV can differ, since a flatter band nearby can outweigh that state.", "The rest of the states lies in shells that aren't named, such as most elements' outer s, or in no orbital, as between the atoms. Most metals' empty p shells aren't projected on, so their neighbours' counts and shares take in part of that weight.", "The d shell of Pu is wide enough to take in part of the neighbours' states, so its weight in the filled states can be too high.", "The remaining notes are on the crystal's structure and ground state.", "r²SCAN+U can choose the wrong magnetic order, or give one to a crystal that really has none."], "caution": "The crystal's structure or ground state is in some doubt; see the notes after the results.", "values": {"filled_shells": {"Pu 6d": {"electrons_per_atom": 1.1, "centre_eV": -4.63, "lower_mark_eV": -5.8, "upper_mark_eV": -3.3}, "Pu 5f": {"electrons_per_atom": 4.7, "centre_eV": -2.02, "lower_mark_eV": -4.4, "upper_mark_eV": -0.9}, "Ge 4s": {"electrons_per_atom": 1.8, "centre_eV": -4.43, "lower_mark_eV": -8.1, "upper_mark_eV": -0.4}, "Ge 4p": {"electrons_per_atom": 0.7, "centre_eV": -5.4, "lower_mark_eV": -6.0, "upper_mark_eV": -4.2}, "F 2p": {"electrons_per_atom": 5.5, "centre_eV": -4.16, "lower_mark_eV": -5.7, "upper_mark_eV": -3.1}}, "shares_within_0.3_eV_of_the_valence_band_top_percent": {"F 2p": 34, "Ge 4s": 31, "Pu 5f": 29, "Pu 6d": 1, "the rest": 5}, "shares_within_0.3_eV_of_the_conduction_band_bottom_percent": {"Pu 5f": 90, "F 2p": 6, "Ge 4s": 1, "Ge 4p": 1, "the rest": 2}, "shares_of_the_highest_filled_state_percent": {"F 2p": 34, "Pu 5f": 32, "Ge 4s": 31, "the rest": 3}, "shares_of_the_lowest_empty_state_percent": {"Pu 5f": 94, "F 2p": 4, "Ge 4p": 1, "the rest": 2}}, "structure": {"cell": {"a": 6.092, "c": 15.638}, "sites": [["Pu", "3a", 0, 0, 0], ["Ge", "3b", 0, 0, 0.5], ["F", "18h", 0.1639, 0.8361, 0.084]], "relaxed_in": "r²SCAN+U (U = 1 eV on Pu)", "starting_structure": "a calculated one from the Alexandria database"}, "ground_state": {"method": "r²SCAN+U", "program": "dft", "energy_above_hull_meV_per_atom": 256, "magnetic_order": "antiferromagnetic"}, "notes_on_the_results": {"notes": ["The remaining notes are on the crystal's structure and ground state.", "The crystal's relaxation began in space group Fm-3m with 8 atoms in the primitive cell, and didn't keep that symmetry.", "The ground state's moments on plutonium are the spins alone, without the orbital moments that spin–orbit coupling brings. The real moments on plutonium, and their order, may be quite different, or they may vanish.", "The electrons with a U may settle in several states, and this is the lowest that a search found in this cell. An order of f orbitals can distort a crystal far more here than it really does."]}, "run_times": {"this_property": ["r²SCAN+U single point with density of states (16 atoms, 5×5×5 k-mesh, 11×11×11 k-mesh for the density of states, spin-polarised): 1.9 min on 16 vCPUs (Intel Xeon)."]}}